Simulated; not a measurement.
{"film": "amorphous InGaZnO₄ (cooled at 3 K/ps)", "defect": "an oxygen vacancy", "method": "Plane-wave PAW DFT in VASP 6.6.1, with the potentials In_d, Ga_d_GW, Zn, O and H, at 450 eV, in a periodic amorphous cell of about 72 metal atoms, made self-consistent at the one k-point (¼, ¼, ¼). Each run begins with a rough one in PBEsol, which in a charged cell gives a BRMIX warning, as it starts from neutral atoms. Every run is a single point at a structure that r²SCAN relaxed in our DFT code, in a cell that a learned potential had quenched. A defect's structure is a minimum from a search about one site. It needn't be the lowest there, nor its charge the stable one. The cell has one defect for about 100 O, and a uniform background cancels any charge. Its O are matched to the perfect film's by the least movement, which also names any vacant site, and a distance from the defect is from the nearest of that site and its H. r²SCAN and LAK are meta-GGAs, and HSE06 is a screened hybrid. A quadrupole coupling, as NMR sees it, is C_Q = eQV_zz/h, where V_zz is the largest principal value in size of the electric field gradient at the nucleus, with the atoms at rest and no spin. η is that tensor's asymmetry, from 0 to 1, and near 1 the sign of C_Q means little. Q is 2.85783 for ²H, −25.58 for ¹⁷O, 772 for ¹¹⁵In, 107 for ⁷¹Ga and 122 for ⁶⁷Zn, in mb (Pyykkö, Mol. Phys. 116, 1328, 2018), the last good to 8%. The cores are frozen, so their polarisation is left out. The atoms described are any H, any hydroxyl's O, the nearest metal to any H on metal and, where electrons are trapped, the nearby metal or pair of metals whose spheres gain most s electrons in r²SCAN. Beside an H, those must also match the metals that hold the electrons in our DFT code. If that leaves no O or no metal, the most changed one is added, which is that within 4 Å whose 1s level the defect moves most, up or down. In, Ga and Zn count as bonded to O within 2.65, 2.35 and 2.5 Å, and to H within 2.45, 2.2 and 2.25, and H to O within 1.3.", "film's_making": "The film is modelled by 8 cubic, periodic and stoichiometric cells of 168 atoms, with no surface and no hydrogen of their own. A learned potential cooled each from a melt, at 3 K/ps from 1,900 to 700 K, at no pressure. r²SCAN relaxed the cells to zero pressure, though a cube keeps a shear stress of about 1 GPa, and aged them: it put a vacancy (neutral, and +2) or a proton at each O, or a hydride beside each metal atom, relaxed, undid that and relaxed again, and kept any form that was over 0.04 eV lower with no O–O or metal–metal bond. A wider search can still find lower ones. A sputtered or ALD film isn't made so, and its structure may differ.", "known_errors": "Against PySCF's r²SCAN with all electrons in 11 small molecules, the gradients at In, Ga and Zn were on average 10 to 12% too small with the usual potentials, and 2 to 4% with semicore ones, which free the next s and p shells. With either they were about 4% too small at O, and 3% too large at H. In four cells of amorphous InGaZnO₄, semicore potentials raised In's by 10%, Ga's by 9% and Zn's by 4%. No value here is corrected for that. In five defects' cells with the usual potentials, a cutoff of 600 eV or four k-points moved an element's in r²SCAN by under 1% on average. No larger cell was tried, and no second code has repeated a film.", "lab_check": "Against seven measured couplings of Zn, Ga and O in crystalline oxides and hydroxides, r²SCAN's median miss was 20%, which misses our bar of 15%, LAK's 20% and HSE06's 18%. r²SCAN's were 20 to 26% too small at three Ga, 43% at the one Zn, and up to 17% too large at three O. With semicore potentials, which we tried afterwards, its median miss was 18%. We found none at In or H, or in a film.", "series": "Quadrupole couplings: oxygen vacancies in amorphous InGaZnO₄ (cooled at 3 K/ps)", "cell": {"name": "cell 1, site 140", "atoms_with_no_defect": "In24 Ga24 Zn24 O96", "side_Å": 12.86, "film's_density_g/cm³": 5.88}, "charge": "0", "metals_about_the_vacant_site_in_the_perfect_film": "GaZn2", "atoms_within_4_Å_of_the_defect_or_described_below,_by_their_numbers_in_this_cell,_xyz_in_Å": "the vacant site: 0.00 0.00 0.00; Ga 41: 0.72 -0.06 1.19; Zn 57: -0.68 -1.63 -0.04; Zn 60: -1.18 1.44 -0.08; O 84: 0.03 1.37 -1.89; O 151: -1.28 -1.46 -1.86; O 162: 0.95 1.76 1.85; O 74: -1.83 1.09 1.80; Ga 35: 1.93 1.05 -1.84; O 124: 2.62 -0.43 1.15; Ga 31: -0.94 0.09 -2.85; O 155: 0.62 -1.36 2.65; O 154: -2.15 -1.59 1.48; O 89: 2.44 -0.75 -1.73; O 163: -3.03 0.86 -0.59; Ga 29: -3.21 -0.06 1.07; O 159: 2.77 1.91 -0.49; O 144: 0.40 -3.39 0.30; O 78: -1.09 3.40 -0.23; Ga 38: 3.50 -1.23 -0.25; Zn 52: -1.21 -1.57 3.32; In 18: 3.08 1.60 1.74", "about_this_form": ["In r²SCAN this form's highest filled level lies 0.3 to 0.7 eV under the conduction edge. "], "nuclei": [{"nucleus": "¹⁷O of atom 74", "is": "the most changed O within 4 Å", "neighbours_(and_how_many_O_each_metal_has)": "Ga at 1.94 Å (5 O), Zn at 2.01 Å (4 O), In at 2.06 Å (4 O)", "from_the_defect_Å": 2.79, "in_the_perfect_film": "Ga at 1.90 Å (4 O), Ga at 2.03 Å (5 O), In at 2.11 Å (4 O)", "moved_from_there_Å": 0.46, "in_the_perfect_film_in_r²SCAN": {"C_Q_MHz": 4.05, "η": 0.57}, "C_Q_MHz": {"r²SCAN": 4.58, "LAK": 4.3, "HSE06": 4.76}, "η": {"r²SCAN": 0.95, "LAK": 0.95, "HSE06": 0.97}}, {"nucleus": "⁷¹Ga of atom 41", "is": "a metal with a share of the trapped electrons", "neighbours": "O at 1.94, 1.94 and 1.96 Å; nearest metal Zn at 2.44 Å", "from_the_defect_Å": 1.39, "in_the_perfect_film": "O at 1.80, 1.84, 1.87 and 1.90 Å; nearest metal Zn at 2.83 Å", "moved_from_there_Å": 0.9, "s_electrons_gained_in_r²SCAN": 0.12, "in_the_perfect_film_in_r²SCAN": {"C_Q_MHz": 13.7, "η": 0.42}, "C_Q_MHz": {"r²SCAN": -22.4, "LAK": -24.1, "HSE06": -24.2}, "η": {"r²SCAN": 0.77, "LAK": 0.71, "HSE06": 0.71}}, {"nucleus": "⁶⁷Zn of atom 57", "is": "a metal with a share of the trapped electrons", "neighbours": "O at 1.92, 2.09 and 2.11 Å; nearest metal Ga at 2.44 Å", "from_the_defect_Å": 1.77, "in_the_perfect_film": "O at 1.94, 1.95, 1.98 and 2.12 Å; nearest metal Ga at 3.01 Å", "moved_from_there_Å": 0.21, "s_electrons_gained_in_r²SCAN": 0.06, "in_the_perfect_film_in_r²SCAN": {"C_Q_MHz": 15.9, "η": 0.48}, "C_Q_MHz": {"r²SCAN": -17.4, "LAK": -17.3, "HSE06": -17.6}, "η": {"r²SCAN": 0.28, "LAK": 0.35, "HSE06": 0.35}}], "other_atoms_within_4_Å": {"columns": "the atom (and its neighbours), its distance from the defect in Å, C_Q in MHz in the perfect film in r²SCAN, the same here in r²SCAN, LAK and HSE06, and η here in r²SCAN", "rows": ["Zn 60 (4 O) 1.87 31.1 -12.2 -12.4 -12.5 0.51", "O 84 (Ga2Zn2) 2.34 4.86 3.18 3.06 3.38 0.91", "O 151 (InGaZn) 2.69 4.95 5.13 4.77 5.33 0.37", "O 162 (In2Ga) 2.72 5.22 4.27 3.96 4.50 0.74", "Ga 35 (4 O) 2.86 13.9 -13.1 -13.2 -13.9 0.51", "O 124 (InGa2, was In2Ga) 2.89 4.98 -3.68 -3.54 -3.82 0.95", "Ga 31 (4 O) 3.00 19.0 20.2 20.4 21.3 0.79", "O 155 (InGaZn2) 3.04 -2.28 -0.70 -0.70 -0.69 0.46", "O 154 (GaZn3) 3.05 2.30 2.09 2.12 2.07 0.35", "O 89 (InGa2) 3.08 6.04 5.74 5.39 5.97 0.29", "O 163 (Ga2Zn) 3.20 5.43 5.07 4.77 5.25 0.92", "Ga 29 (5 O) 3.39 -16.5 -5.8 -5.9 -6.0 0.50", "O 159 (InGaZn) 3.40 4.55 -4.74 -4.46 -4.94 0.74", "O 144 (In2GaZn) 3.42 1.69 1.60 1.59 1.57 0.54", "O 78 (In2Zn2) 3.58 2.21 -2.01 -1.89 -2.14 0.76", "Ga 38 (4 O) 3.72 15.9 -10.2 -10.2 -10.6 0.63", "Zn 52 (4 O) 3.87 27.5 26.1 26.6 26.3 0.61", "In 18 (6 O) 3.88 -142 186 184 196 0.81"]}, "run_times": ["r²SCAN ground state, with core levels and field gradients, in VASP, 2 runs (167 to 168 atoms): 471 to 573 s each on 16 vCPUs (Intel Xeon).", "LAK ground state, with core levels and field gradients, in VASP (167 atoms): 605 s on 16 vCPUs (Intel Xeon).", "HSE06 ground state, with core levels and field gradients, in VASP (167 atoms): 3,773 s on 16 vCPUs (Intel Xeon)."]}